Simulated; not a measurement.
{"formula": "MnPdSi", "space_group": "P-62m", "property": "surface energy and work function", "of": {"face": "(1 0 -1 0)", "termination": "Mn, with Si at 0.43 Å beneath it as cut"}, "method": {"name": "r²SCAN on a slab", "program": "dft", "known_error": "In our r²SCAN tests on four faces of Fe and Ni, work functions were 0.25 to 1.0 eV too low, and Fe's mean surface energy matched measurement; other magnets' are untested."}, "notes": ["The slab was started in the crystal's magnetic order, and no other was tried at the face.", "The surface stress is rough: in our test on one face of a metal, it went from 0.8 to 1.9 N/m with the mesh and the thickness.", "The moments are sizes, for each element's outermost atoms, however deep those lie. Each is within a sphere whose radius is about 0.4 of its atom's shortest bond, so a change in that bond at the face changes the value by that alone.", "The cut breaks 17.2 Mn–Pd (2.78 to 2.80 Å), 17.2 Mn–Si (2.65 Å) and 8.6 Pd–Si (2.40 to 2.42 Å) bonds per nm², for the two new faces together.", "The slab is bare and stoichiometric. A learned potential (PET-OMat) chose its cut and starting positions, from which r²SCAN relaxed it. A reconstruction may have been missed, and no other thickness was tried.", "The remaining notes are on the crystal's structure and ground state.", "r²SCAN can give a metal moments that are too large, or that the real one lacks, and can choose the wrong order.", "r²SCAN's large moments on Mn made several metals' volumes over 5% too large in our tests."], "caution": "The crystal's structure or ground state is in some doubt; see the notes after the results.", "values": {"surface_energy_J_per_m2": 1.72, "work_function_eV": 4.44, "tensile_surface_stress_averaged_over_directions_N_per_m": 1.2, "outer_atoms_move_out_from_slab_middle_A": {"Mn": -0.17}, "moment_within_spheres_of_topmost_atoms_μB": {"Mn": 3.89}, "their_moment_within_spheres_in_the_crystal_μB": {"Mn": 3.71}}, "structure": {"cell": {"a": 6.395, "c": 3.632}, "sites": [["Mn", "3f", 0.4115, 0, 0], ["Pd", "3g", 0.7419, 0, 0.5], ["Si", "1a", 0, 0, 0], ["Si", "2d", "1/3", "2/3", 0.5]], "relaxed_in": "r²SCAN", "starting_structure": "a calculated one from the Alexandria database", "slab": {"atoms": 72, "thickness_A": 11.1, "surface_cell": {"a": 6.39, "b": 14.53, "gamma": 90.0}}}, "ground_state": {"method": "r²SCAN", "program": "dft", "energy_above_hull_meV_per_atom": 1, "magnetic_order": "antiferromagnetic"}, "notes_on_the_results": {"notes": ["The remaining notes are on the crystal's structure and ground state.", "In its magnetic order, a distortion shifts atoms by up to 0.01 Å, which is averaged out in the structure that is given."]}, "run_times": {"this_property": ["The learned potential PET-OMat, first guess at the structure, which DFT may not use (36 atoms): 14 s on 4 vCPUs (Intel Xeon).", "The learned potential PET-OMat, screening and relaxations of candidate slabs, 4 runs: from 67 s (at most 96 atoms, 1 face) to 3.0 min (at most 113 atoms, 1 face) on 16 vCPUs, summing to 7.1 min.", "r²SCAN relaxation in a fixed cell, 5 runs (spin-polarised, cell with vacuum): from 1.7 min (36 atoms, 36 k-points, 6 steps) to 20 min (108 atoms, 12 k-points, 5 steps) on 16 vCPUs, summing to 45 min.", "r²SCAN single point, 8 runs (spin-polarised): from 36 s (36 atoms, 81 k-points, cell with vacuum) to 15 min (108 atoms, 27 k-points, cell with vacuum) on 16 vCPUs, summing to 55 min.", "Together these used 29 vCPU-hours.", "These runs were for 5 cuts of its faces together."]}}